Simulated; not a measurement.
{"formula": "AuSn3P", "space_group": "P2_1/m", "property": "orbital make-up of the electronic states", "method": {"name": "r²SCAN+rVV10, with Löwdin's projections of the states", "program": "our DFT code", "known_error": "In our tests on 61 crystals, our DFT code and VASP agreed within 0.05 eV on a centre and 1 point on a share nine times in ten, but another choice of orbitals often changes a share by 10 to 60% of itself, and typically moves a centre by 0.1 eV, or by 0.3 for an early metal's d and 0.7 for a metal's p."}, "notes": ["Our DFT code projects the states on free atoms' orbitals, made orthogonal by Löwdin's method, and our own script averages over energy, so counts and shares are approximate.", "A shell's centre is the mean energy of the middle 80% of its filled states, over all its element's atoms, and its marks are the means around their 10% and 90% points. Its count includes its share of the bonds, so a formally empty shell has one too.", "Energies are from the Fermi level, and states are counted down to −12 eV, or −17 for Sn 5s, Sn 5p and P 3p. A shell may have gaps between its marks, so its centre is a mean and needn't be a level. Weight in a distant band can pull a mark far out, and the centre too.", "Densities of states are of both spins, and are converged to about 5%, except beside narrow peaks and in dips. Those at the Fermi level are averaged over about 0.1 eV, so beside a steep edge they take in its tail.", "The rest of the states lies in shells that aren't named, such as most elements' outer s, or in no orbital, as between the atoms. Most metals' empty p shells aren't projected on, so their neighbours' counts and shares take in part of that weight.", "These states are calculated without spin–orbit coupling, which would split Au 5d and Sn 5p."], "structure": {"cell": {"a": 7.587, "b": 4.012, "c": 8.828, "beta": 111.71}, "sites": [["Au", "2e", 0.0735, 0.25, 0.3151], ["Sn", "2e", 0.1716, 0.25, 0.6765], ["Sn", "2e", 0.2201, 0.25, 0.0539], ["Sn", "2e", 0.6501, 0.25, 0.5957], ["P", "2e", 0.5413, 0.25, 0.838]], "relaxed_in": "r²SCAN+rVV10", "starting_structure": "a calculated one from the Alexandria database"}, "values": {"filled_shells": {"Au 5d": {"electrons_per_atom": 9.6, "centre_eV": -5.02, "lower_mark_eV": -6.2, "upper_mark_eV": -3.8}, "Sn 5s": {"electrons_per_atom": 1.6, "centre_eV": -6.76, "lower_mark_eV": -10.4, "upper_mark_eV": -1.7}, "Sn 5p": {"electrons_per_atom": 2.3, "centre_eV": -3.53, "lower_mark_eV": -8.9, "upper_mark_eV": -0.7}, "P 3p": {"electrons_per_atom": 3.6, "centre_eV": -3.36, "lower_mark_eV": -7.6, "upper_mark_eV": -1.1}}, "states_at_the_fermi_level_per_eV_per_atom": 0.29, "mean_states_per_eV_per_atom_in_ranges_from_the_fermi_level": {"−1.5 to 0 eV": 0.4, "−0.3 to 0 eV": 0.32, "0 to 0.3 eV": 0.29, "0 to 1.5 eV": 0.35}, "shares_at_the_fermi_level_percent": {"Sn 5p": 65, "Sn 5s": 11, "P 3p": 10, "Au 5d": 5, "the rest": 9}, "states_at_the_fermi_level_per_eV_per_atom_of_its_element": {"Au 5d": 0.073, "Sn 5s": 0.053, "Sn 5p": 0.31, "P 3p": 0.14}}, "ground_state": {"method": "r²SCAN+rVV10", "program": "our DFT code", "energy_above_hull_meV_per_atom": 92, "magnetic_order": "none"}, "notes_on_the_results": {"notes": ["Within 1.5 eV of the Fermi level the density of states, per eV and atom and averaged over about 0.1 eV, is highest (0.48) at −1.30 eV. Within 1.5 eV of the Fermi level it is lowest (0.29) at the Fermi level."]}, "run_times": {"this_property": ["Our DFT code, r²SCAN+rVV10 single point with density of states (10 atoms, 225 k-points, 1,280-point k-mesh for the density of states): 42 s on 16 vCPUs (AMD EPYC)."]}}